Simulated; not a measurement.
{"formula": "BaSrAg2As2", "space_group": "P-3m1", "property": "effective masses", "method": {"name": "r²SCAN+rVV10 without spin–orbit coupling or phonons, as the bare bands' conductivity masses, averaged over each edge's carriers at 300 K", "program": "The DFT code and BoltzTraP2 26.3.1"}, "notes": ["A carrier's mass is the harmonic mean over directions.", "The distance to the next band is the least at one k-point, among the states within 0.1 eV of the edge.", "Spin–orbit coupling splits a degenerate valence top, and can make the holes' density-of-states mass lighter."], "caution": "Some of these results are doubtful; see the notes after them.", "values": {"electron_mass_mₑ": 0.077, "electron_masses_by_direction_mₑ": {"in the ab plane": 0.054, "along c": 0.46}, "electron_density_of_states_mass_mₑ": 0.085, "effective_density_of_conduction_states_at_300_K_per_cm3": 6.2e+17, "conduction_bottom_at": "Γ", "distance_to_the_next_conduction_band_eV": 0.56, "hole_mass_mₑ": 0.18, "hole_masses_by_direction_mₑ": {"in the ab plane": 0.13, "along c": 0.8}, "hole_density_of_states_mass_mₑ": 0.35, "effective_density_of_valence_states_at_300_K_per_cm3": 5.3e+18, "valence_top_at": "Γ", "distance_to_the_next_valence_band_eV": 0.0}, "structure": {"cell": {"a": 4.565, "c": 8.581}, "sites": [["Ba", "1a", 0, 0, 0], ["Sr", "1b", 0, 0, 0.5], ["Ag", "2d", "1/3", "2/3", 0.2671], ["As", "2d", "1/3", "2/3", 0.7402]], "relaxed_in": "r²SCAN+rVV10", "starting_structure": "a calculated one from the Open Quantum Materials Database"}, "ground_state": {"method": "r²SCAN+rVV10", "program": "dft", "energy_above_hull_meV_per_atom": 0, "magnetic_order": "none"}, "notes_on_the_results": {"notes": ["Two bands meet at the valence top.", "The gap of these bands, 0.28 eV, is well under HSE06's with spin–orbit coupling, 0.51, so a light band's mass is probably too light.", "The remaining notes are on the crystal's structure and ground state.", "In r²SCAN+rVV10, a gap as narrow as this crystal's is often half the real one, or less."], "on_the_method": {"known_error": "These bands' gap is far from HSE06's, which our tests don't cover, and a light band's mass can then be off by a factor of two or more."}}, "run_times": {"this_property": ["r²SCAN+rVV10 single point with band energies, 2 runs (6 atoms, 196 k-points): 8 s (bands at 50 k-points) and 14 s (bands at 99 k-points) on 4 vCPUs (AMD EPYC).", "r²SCAN+rVV10 single point with band energies, 4 runs (6 atoms, 196 k-points): from 6 s (bands at 189 k-points) to 10 s (bands at 151 k-points) on 16 vCPUs (AMD EPYC), summing to 32 s.", "BoltzTraP2, band interpolation and Boltzmann transport (6 atoms, 5 bands, 453 irreducible k-points): 33 s on 4 vCPUs (AMD EPYC).", "Together these used 12 vCPU-minutes."]}}